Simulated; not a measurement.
{"material": "amorphous SiO₂/largely crystalline HfO₂ with an oxide layer of 75% Sr and 25% Ti", "family": "dipole layers between amorphous silica and largely crystalline hafnia", "design": {"dopant": "Ti", "codopant": "Sr", "share": 75}, "added_cations_1e14_per_cm2": {"Sr": 5.44, "Ti": 1.81}, "method": "Learned potentials made this structure. NEP89 quenched the two films, and PET-MAD relaxed them, and then, with every mass set to 25 u, melted the middle of the stack at 5000 K, held it at 3200 K for 4.5 ps, cooled it to 1400 K in 9 ps and then to 100 K, and relaxed it. r²SCAN at 500 eV (PAW, Γ point, dipole correction) then relaxed it for up to 12 steps, towards 0.12 eV/Å. Atoms tagged 0 stayed where the potentials put them, and those tagged 2 moved as one body. The undoped stacks' and crystalline oxides' values were calculated beforehand in the DFT code, with the same PAW files. A threshold shift is the vacuum step of a blank, which is the same stack with a layer of HfO₂, less this stack's.", "check_against_measurements": "This method missed its check: for six elements, differences between mean shifts were 0.32 V off, where 0.25 was allowed and predicting no change gives 0.44. That supports a large change's direction, and not its size. The other quantities are unchecked. Measured with Sr alone, in other stacks: the most negative of five caps of unknown dose (Kirsch et al., Applied Physics Letters, 2008), whose shifts were 0.25 to 0.6 V in size (Sivasubramani et al., VLSI Symposium 2007). Measured with Ti alone, in other stacks: about +0.25 V for 1 nm of its oxide (Maeng et al., Applied Physics Letters 96, 082905, 2010).", "limits": "There is no silicon channel, gate metal or fixed charge, and the layer was put at the interface by hand. The potentials have no explicit long-range electrostatics. PET-MAD's energies favour large dipoles more than r²SCAN's do, so it probably exaggerates differences between layers. The slab's free faces can set its gap. The melt's height is fixed by an assumed volume for each oxide, which the added thickness mostly repeats.", "note": "This is one small glass. Its step scatters from glass to glass by 0.6 to 1.2 V, depending on the layer, so only the mean of many is a prediction. A state's shares are as the DFT code divides it among the atoms, and another division would give other shares.", "zero_of_the_shifts": "The blank only adds HfO₂ to HfO₂, which should shift nothing, yet its vacuum step lies 0.26 ± 0.05 V from that of the stack with no layer, for an unknown cause. So the zero of these shifts is unsure by about that much, and those from the blank were mostly more negative than the measured ones.", "threshold_shift_of_all_cells_V": {"mean": -0.927, "standard_error": 0.08, "cells": 128, "mean_from_the_stack_with_no_layer": -0.662}, "r2SCAN": {"vacuum_step_hafnia_less_silica_eV": -0.545, "slab_gap_eV": 3.696, "highest_filled_state_shares": {"Si": 0.0, "O": 0.95, "Hf": 0.04, "Sr": 0.01, "Ti": 0.0}, "lowest_empty_state_shares": {"Si": 0.0, "O": 0.22, "Hf": 0.05, "Sr": 0.0, "Ti": 0.72}, "threshold_shift_V": -1.546, "largest_force_left_eV_per_angstrom": 2.01, "dopants": {"Sr": {"effective_coordination_number": 5.1, "oxygen_bond_angstrom": 2.519, "share_of_its_oxygens_on_Si": 0.6, "share_of_its_oxygens_on_Hf": 0.45}, "Ti": {"effective_coordination_number": 4.37, "oxygen_bond_angstrom": 1.868, "share_of_its_oxygens_on_Si": 0.11, "share_of_its_oxygens_on_Hf": 0.67}}, "Si_O_Si_bridges": 43, "oxygens_on_one_Si": 10, "O_O_bonds": 0}, "structure_from_the_learned_potentials": {"cell_angstrom": [10.5, 10.5, 29.0], "elements": "Si O Si Si Si O O O O Si O O Si O O O O O Si O O Si O O Si Si O Si O Si O O O O Si O O Si O Si O O O Si Si O Si Si Si O Si O O O Si O O O O O O O O Si O O O O O Si O O O Hf Hf Hf Hf Hf Hf O Hf O Hf O O O O O Hf Hf O O O O Hf O O O Hf O O O O O Hf O O O O Hf Hf Hf Hf O O O O O O O O Hf O Hf O O O Hf O O O O Hf O O O O Hf O Hf O O Hf O Sr O Sr Ti Sr O O O O O O Sr O O Ti Sr Sr O", "tags": "111101100011101111100011001001100010010001111001001111000110010000110111121221211111212122211222211112121211212212112211112112211122112222221222111111111111111111", "positions_angstrom": [[8.469, 9.217, 11.812], [7.375, 10.455, 11.694], [5.523, 6.609, 11.212], [2.342, 7.386, 9.583], [8.864, 7.868, 6.437], [10.286, 2.075, 12.193], [1.881, 6.274, 10.67], [5.533, 2.681, 6.775], [7.373, 4.471, 6.135], [2.384, 2.802, 8.99], [3.318, 10.138, 12.393], [9.28, 3.754, 10.382], [1.481, 5.856, 15.06], [10.433, 10.126, 8.665], [4.833, 9.983, 10.39], [8.606, 1.266, 9.838], [8.65, 8.545, 10.334], [3.438, 1.818, 9.815], [7.846, 7.46, 9.48], [9.747, 3.645, 5.486], [7.304, 3.575, 8.579], [9.928, 2.061, 5.866], [6.113, 5.857, 12.476], [1.166, 0.477, 13.734], [4.35, 5.27, 8.894], [6.373, 3.944, 7.285], [2.533, 8.79, 10.351], [0.784, 9.171, 7.653], [3.167, 4.187, 8.775], [1.05, 6.115, 12.089], [9.167, 0.772, 14.401], [6.188, 0.344, 5.756], [8.029, 0.079, 7.601], [1.421, 7.861, 8.339], [0.115, 3.273, 11.17], [2.064, 2.247, 7.527], [4.922, 0.519, 8.108], [7.431, 1.434, 11.026], [10.311, 8.581, 6.516], [8.949, 4.845, 6.267], [3.718, 6.763, 8.974], [0.633, 4.497, 12.071], [4.427, 7.706, 11.743], [8.575, 4.477, 9.143], [4.774, 0.895, 9.648], [1.906, 10.106, 6.97], [2.13, 1.106, 6.393], [10.166, 0.742, 13.131], [5.07, 1.144, 6.608], [5.334, 5.141, 7.626], [3.805, 9.126, 11.268], [10.394, 5.421, 15.156], [5.983, 1.771, 10.268], [8.225, 5.907, 9.814], [7.746, 10.481, 5.995], [3.649, 1.097, 5.81], [9.071, 6.394, 5.762], [5.016, 5.201, 10.38], [2.471, 4.599, 15.424], [9.815, 1.931, 7.495], [0.899, 1.515, 5.395], [7.379, 2.545, 12.203], [9.45, 4.824, 7.824], [9.256, 0.728, 8.434], [8.181, 7.773, 7.922], [7.981, 8.925, 5.556], [1.913, 6.232, 13.49], [9.867, 9.974, 12.177], [8.751, 1.072, 5.278], [2.789, 0.443, 13.666], [6.322, 7.45, 10.049], [1.13, 2.887, 9.972], [0.241, 6.051, 18.05], [7.334, 9.078, 23.292], [3.596, 2.97, 15.565], [9.084, 6.494, 22.194], [5.582, 1.242, 22.191], [5.531, 2.048, 18.239], [5.582, 6.491, 22.195], [1.836, 7.12, 16.03], [7.242, 10.206, 19.643], [7.909, 8.24, 12.939], [0.299, 9.975, 19.6], [8.805, 8.95, 19.292], [2.081, 10.373, 23.662], [0.453, 3.294, 18.139], [0.337, 5.085, 21.714], [9.024, 7.75, 16.482], [0.333, 9.08, 23.293], [2.082, 6.492, 22.198], [0.329, 10.334, 21.709], [8.937, 3.741, 19.625], [2.318, 1.554, 16.378], [3.831, 10.33, 21.707], [0.333, 3.828, 23.295], [7.334, 2.355, 21.903], [2.08, 2.679, 23.719], [3.951, 0.756, 18.298], [9.218, 2.228, 18.334], [8.61, 3.414, 16.742], [5.708, 1.163, 20.091], [9.084, 7.929, 23.72], [3.749, 6.105, 17.903], [5.582, 10.37, 23.664], [7.372, 5.187, 19.617], [0.334, 7.611, 21.903], [2.29, 3.672, 19.727], [9.126, 0.943, 20.074], [9.081, 10.371, 23.668], [3.964, 4.899, 19.428], [9.084, 1.243, 22.193], [3.833, 9.078, 23.292], [2.081, 7.286, 18.166], [2.082, 7.932, 23.722], [2.048, 8.753, 19.907], [3.149, 9.944, 14.892], [7.335, 10.328, 21.708], [3.832, 7.604, 21.906], [3.846, 3.286, 17.713], [9.125, 6.316, 20.086], [5.632, 8.735, 15.93], [3.73, 9.794, 19.669], [0.332, 2.362, 21.9], [2.095, 2.104, 18.321], [7.397, 1.085, 18.052], [7.334, 7.605, 21.904], [9.08, 5.12, 23.665], [4.354, 10.067, 16.43], [0.418, 8.585, 18.077], [5.329, 1.43, 16.21], [5.583, 2.678, 23.717], [3.829, 5.078, 21.712], [0.423, 4.764, 19.606], [5.902, 3.834, 19.079], [7.33, 5.079, 21.709], [3.832, 2.355, 21.904], [5.581, 5.12, 23.667], [3.831, 3.827, 23.295], [9.084, 2.679, 23.721], [2.08, 1.244, 22.19], [1.995, 0.848, 19.99], [5.583, 7.93, 23.718], [7.333, 3.826, 23.293], [2.082, 5.122, 23.674], [5.053, 3.523, 12.272], [10.3, 7.041, 12.115], [5.113, 6.214, 15.644], [8.869, 5.236, 16.283], [7.34, 2.62, 14.79], [7.913, 5.959, 17.834], [5.178, 3.858, 14.745], [3.443, 1.915, 13.74], [7.629, 5.304, 15.087], [0.232, 0.766, 18.02], [2.083, 6.147, 19.966], [8.491, 5.838, 12.829], [5.597, 6.136, 20.106], [5.61, 9.12, 19.385], [9.34, 7.447, 18.195], [0.89, 9.8, 16.003], [7.762, 9.202, 15.058], [3.204, 8.963, 17.672]]}, "structure_after_r2SCAN": {"cell_angstrom": [10.5, 10.5, 29.0], "elements": "Si O Si Si Si O O O O Si O O Si O O O O O Si O O Si O O Si Si O Si O Si O O O O Si O O Si O Si O O O Si Si O Si Si Si O Si O O O Si O O O O O O O O Si O O O O O Si O O O Hf Hf Hf Hf Hf Hf O Hf O Hf O O O O O Hf Hf O O O O Hf O O O Hf O O O O O Hf O O O O Hf Hf Hf Hf O O O O O O O O Hf O Hf O O O Hf O O O O Hf O O O O Hf O Hf O O Hf O Sr O Sr Ti Sr O O O O O O Sr O O Ti Sr Sr O", "tags": "111101100011101111100011001001100010010001111001001111000110010000110111121221211111212122211222211112121211212212112211112112211122112222221222111111111111111111", "positions_angstrom": [[8.723, 9.266, 11.842], [7.515, 10.359, 11.643], [5.608, 6.621, 11.189], [2.349, 7.384, 9.574], [8.864, 7.868, 6.437], [10.473, 2.143, 12.224], [1.853, 6.279, 10.655], [5.533, 2.681, 6.775], [7.373, 4.471, 6.135], [2.384, 2.802, 8.99], [3.417, 10.236, 12.187], [9.29, 3.675, 10.33], [2.247, 5.352, 14.87], [10.433, 10.126, 8.665], [4.932, 9.879, 10.26], [8.634, 1.252, 9.818], [8.807, 8.382, 10.452], [3.446, 1.795, 9.8], [7.92, 7.446, 9.497], [9.747, 3.645, 5.486], [7.304, 3.575, 8.579], [9.928, 2.061, 5.866], [6.309, 5.958, 12.447], [1.469, 0.551, 13.681], [4.35, 5.27, 8.894], [6.373, 3.944, 7.285], [2.57, 8.779, 10.32], [0.784, 9.171, 7.653], [3.167, 4.187, 8.775], [1.369, 6.005, 12.194], [9.455, 0.652, 14.251], [6.188, 0.344, 5.756], [8.029, 0.079, 7.601], [1.421, 7.861, 8.339], [0.122, 3.327, 11.17], [2.064, 2.247, 7.527], [4.922, 0.519, 8.108], [7.481, 1.35, 10.996], [10.311, 8.581, 6.516], [8.949, 4.845, 6.267], [3.718, 6.763, 8.974], [0.427, 4.668, 12.024], [4.474, 7.68, 11.705], [8.585, 4.454, 9.138], [4.779, 0.853, 9.649], [1.906, 10.106, 6.97], [2.13, 1.106, 6.393], [10.484, 0.728, 13.042], [5.07, 1.144, 6.608], [5.334, 5.141, 7.626], [3.882, 9.1, 11.19], [11.163, 5.079, 15.042], [6.005, 1.69, 10.294], [8.285, 5.884, 9.832], [7.746, 10.481, 5.995], [3.649, 1.097, 5.81], [9.071, 6.394, 5.762], [5.066, 5.227, 10.371], [3.112, 4.094, 15.332], [9.815, 1.931, 7.495], [0.899, 1.515, 5.395], [7.528, 2.482, 12.11], [9.45, 4.824, 7.824], [9.256, 0.728, 8.434], [8.181, 7.773, 7.922], [7.981, 8.925, 5.556], [2.566, 5.578, 13.215], [10.142, 10.058, 11.969], [8.751, 1.072, 5.278], [3.087, 0.353, 13.64], [6.391, 7.473, 10.024], [1.185, 2.995, 10.007], [1.198, 5.693, 17.828], [8.305, 8.584, 23.039], [4.448, 2.673, 15.501], [10.055, 6.0, 21.94], [6.553, 0.748, 21.937], [6.48, 1.579, 17.992], [6.553, 5.997, 21.941], [2.79, 6.646, 15.683], [8.2, 9.738, 19.407], [8.384, 8.377, 13.099], [1.256, 9.535, 19.324], [9.827, 8.501, 19.141], [3.052, 9.878, 23.408], [1.345, 2.901, 17.868], [1.308, 4.591, 21.461], [9.753, 7.677, 16.353], [1.304, 8.586, 23.04], [3.053, 5.998, 21.944], [1.301, 9.84, 21.456], [9.867, 3.291, 19.373], [3.289, 1.133, 16.236], [4.802, 9.835, 21.453], [1.304, 3.334, 23.042], [8.305, 1.861, 21.65], [3.052, 2.184, 23.465], [4.855, 0.328, 18.087], [10.149, 1.777, 18.088], [9.365, 2.952, 16.523], [6.688, 0.684, 19.831], [10.055, 7.435, 23.467], [4.631, 5.675, 17.641], [6.553, 9.876, 23.41], [8.32, 4.725, 19.367], [1.305, 7.116, 21.65], [3.166, 3.235, 19.52], [10.052, 0.504, 19.809], [10.052, 9.877, 23.414], [4.875, 4.464, 19.167], [10.055, 0.748, 21.939], [4.804, 8.584, 23.038], [2.983, 6.874, 17.967], [3.054, 7.438, 23.468], [2.969, 8.298, 19.656], [3.386, 9.582, 14.638], [8.306, 9.834, 21.454], [4.803, 7.11, 21.652], [4.758, 2.884, 17.597], [10.091, 5.853, 19.824], [6.054, 8.658, 15.41], [4.715, 9.316, 19.4], [1.303, 1.868, 21.647], [2.961, 1.68, 18.172], [8.321, 0.554, 17.755], [8.305, 7.111, 21.65], [10.051, 4.626, 23.411], [4.741, 9.89, 16.099], [1.361, 8.199, 17.716], [6.153, 1.101, 15.944], [6.554, 2.184, 23.464], [4.8, 4.583, 21.458], [1.314, 4.351, 19.341], [6.93, 3.36, 18.759], [8.301, 4.585, 21.456], [4.803, 1.861, 21.65], [6.552, 4.626, 23.414], [4.802, 3.333, 23.041], [10.055, 2.185, 23.467], [3.051, 0.75, 21.936], [2.962, 0.375, 19.774], [6.554, 7.435, 23.464], [8.304, 3.332, 23.039], [3.054, 4.627, 23.42], [5.28, 3.502, 12.251], [11.001, 7.117, 12.8], [5.539, 6.22, 15.299], [9.656, 4.719, 16.07], [7.867, 2.482, 14.554], [8.909, 5.605, 17.568], [5.798, 3.751, 14.582], [3.972, 1.713, 13.699], [8.463, 4.952, 14.839], [1.193, 0.399, 17.842], [3.056, 5.7, 19.722], [8.77, 6.04, 12.762], [6.536, 5.637, 19.842], [6.593, 8.635, 19.175], [10.253, 7.098, 17.939], [1.228, 8.616, 15.19], [8.238, 9.317, 15.334], [4.181, 8.486, 17.474]]}, "run_times": ["melt and quench of 2 cells with the learned potential PET-MAD, 64 runs (162 atoms): 2,042 to 5,028 s each on 4 vCPUs (AMD EPYC, Intel Xeon).", "r²SCAN relaxation, 128 runs (162 atoms): 118 to 1,230 s each on 16 vCPUs (AMD EPYC, Intel Xeon).", "HSE06 single point, 4 runs (162 atoms): 370 to 527 s each on 16 vCPUs (AMD EPYC)."]}